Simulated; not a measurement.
{"formula": "SrCaAgSb", "space_group": "F-43m", "property": "dielectric response", "method": {"name": "r²SCAN perturbation theory for the field, and r²SCAN+rVV10 finite displacements for the vibrations, at 0 K", "program": "dft", "known_error": "In our tests against measurements, in r²SCAN, electronic permittivities were typically 5% off (81 crystals)."}, "notes": ["The values leave out spin–orbit coupling."], "caution": "Some of these results are doubtful; see the notes after them.", "structure": {"cell": {"a": 7.694}, "sites": [["Sr", "4a", 0, 0, 0], ["Ca", "4b", 0.5, 0.5, 0.5], ["Ag", "4c", 0.25, 0.25, 0.25], ["Sb", "4d", 0.75, 0.75, 0.75]], "relaxed_in": "r²SCAN+rVV10", "starting_structure": "a calculated one from the Alexandria database"}, "values": {"static_permittivity": null, "electronic_permittivity": null, "ionic_permittivity": null, "refractive_index": null, "principal_refractive_indices": null, "birefringence": null, "reflectance_below_the_gap": null, "electronic_polarisability_Å3_per_formula_unit": null, "static_permittivity_tensor": null, "electronic_permittivity_tensor": null, "born_charges_e": null, "infrared_active_frequencies_cm-1": null, "permittivity_that_each_adds": null, "other_optical_frequencies_cm-1": null, "highest_polar_longitudinal_frequency_cm-1": null}, "ground_state": {"method": "r²SCAN+rVV10", "program": "dft", "energy_above_hull_meV_per_atom": 113, "magnetic_order": "none"}, "notes_on_the_results": {"notes": ["The numbers that follow are only as calculated, and are too unsure to count as results. In r²SCAN+rVV10 the least direct gap is only 0.29 eV, under our limit of 0.3 eV, below which the response to a field may not be converged.", "Electronic permittivity ε∞, with the ions held: 46.21. Well below the gap and above the vibrations, the mean gives a refractive index of 6.798. The least direct gap is only 0.29 eV in r²SCAN+rVV10, whose gaps are usually too narrow, so the electronic permittivity and the figures that grow with it may be too large. In our tests r²SCAN's ε∞ was 7% above measurement in GaAs, but 29% in Cu₂O, whose band edge has d states.", "Born charges in e, as means over directions: Sr +3.19, Ca +3.08, Ag −0.24, Sb −6.03.", "Static permittivity, with the ions free and the cell held: 64.6. Of the 18.4 that the ions add to the mean permittivity, 14.2 comes from the vibration at 124 cm⁻¹ (kinetic energy 53% Sr and 37% Sb), 2.40 from that at 152 cm⁻¹ (80% Ca and 18% Sr) and 1.84 from that at 65 cm⁻¹ (67% Ag and 27% Sb). The polar vibrations' mean frequency, weighted by what each adds and taken over inverse squares, is 112 cm⁻¹.", "Optical vibrations at Γ, without the longitudinal shift, in cm⁻¹: 65* (×3), 124* (×3), 152* (×3). Those marked * are infrared-active. The lowest optical vibration's kinetic energy is 67% Ag and 27% Sb, and the highest one's 80% Ca and 18% Sr. With the field that a long polar wave brings, the highest frequency in any direction is 159 cm⁻¹, and that vibration's kinetic energy is 84% Ca and 15% Sb.", "The remaining notes are on the crystal's structure and ground state.", "In r²SCAN+rVV10, a gap as narrow as this crystal's is often half the real one, or less."]}, "run_times": {"this_property": ["r²SCAN+rVV10 finite-difference Γ-point phonons with their ground state (4 atoms, 7×7×7 k-mesh): 25 s on 16 vCPUs (Intel Xeon).", "r²SCAN DFPT permittivity and Born charges with their ground state (4 atoms, 7×7×7 k-mesh, 11×11×11 k-mesh for the density and further k-points of its own for the field's response): 4.4 min on 4 vCPUs (Intel Xeon).", "Together these used 24 vCPU-minutes."]}}